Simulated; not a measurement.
{"series": "Core levels after a step on bare monoclinic HfO₂(-111): a precursor of Hf dissociates at its bond to NMe₂", "what_changes": "the rest of the precursor", "about": "These values are gathered from the members' own records, and the series may have further members that aren't given here. A pair of members is compared in the methods that have both. The methods disagree on it if two put it in opposite orders, each by more than any stated margin, and it's otherwise too close to tell if one is within that margin. Signs are counted likewise. A percentage is null where the mean size is within the margin. Agreement between methods doesn't show that they're right.", "quantities": [{"quantity": "Hf 4f7/2 binding energy from the clean face's vacuum level, in eV", "methods_and_checks": ["Plane-wave PAW DFT in VASP 6.6.1, as the difference of total energies with and without a core hole, corrected on a surface for the hole's periodic images. Each functional takes the same structure, which r²SCAN+rVV10 in our DFT code relaxed, mostly from a learned potential's proposal. Each element's binding energies are tied to one measured line, so the functionals' agreement on their size shows little, and it's their changes between members that test them. The runs have a frozen core, and on our test molecules r²SCAN's 2p shifts of Al, Si, P and S were on average 6 to 7% larger than all-electron PySCF's, by up to 0.6 eV, and some metals' were off by as large a share or more. A small shift whose initial- and final-state parts nearly cancel can be off by a larger one. A member with unlike atoms of an element gives the sort that its note names. Unless the quantity names an element, that atom can be of another element from one member to the next, as the one that binds comes first. Outside metals each face has its own zero, its vacuum level, so a change of binding energy between faces includes that of their potentials, and spectra wouldn't show it as it stands. Members can differ in their site and coverage, and their own records have the known errors."], "members": [{"member": "Hf(NMe₂)₄", "note": "4f7/2 of Hf in C6H18HfN3, bonded to 3 N, and to 3 O of the surface; its own record has a doubt; its sort is unchecked against measurements", "r²SCAN": 21.14, "HSE06": 21.12, "PBEsol": 20.83}, {"member": "HfCp(NMe₂)₃", "note": "4f7/2 of Hf in C9H17HfN2, bonded to 2 N and 5 C, and to 3 O of the surface; its sort is unchecked against measurements", "r²SCAN": 21.66, "HSE06": 21.6, "PBEsol": 21.36}], "agreement": {"margin": 0.1, "all methods": {"on_each_member's_sign": {"agree": 2, "disagree": 0}, "on_each_pair's_order": {"agree": 1, "disagree": 0}}, "HSE06 against r²SCAN": {"on_each_member's_sign": {"agree": 2, "disagree": 0}, "on_each_pair's_order": {"agree": 1, "disagree": 0}, "mean_difference": -0.04, "mean_absolute_difference_as_percent_of_the_mean_size": 0.2, "mean_absolute_difference_in_changes_between_members_as_percent_of_their_mean_size": 7.7}, "PBEsol against r²SCAN": {"on_each_member's_sign": {"agree": 2, "disagree": 0}, "on_each_pair's_order": {"agree": 1, "disagree": 0}, "mean_difference": -0.305, "mean_absolute_difference_as_percent_of_the_mean_size": 1.4, "mean_absolute_difference_in_changes_between_members_as_percent_of_their_mean_size": 1.9}}}, {"quantity": "N 1s binding energy from the clean face's vacuum level, in eV", "methods_and_checks": ["Plane-wave PAW DFT in VASP 6.6.1, as the difference of total energies with and without a core hole, corrected on a surface for the hole's periodic images. Each functional takes the same structure, which r²SCAN+rVV10 in our DFT code relaxed, mostly from a learned potential's proposal. Each element's binding energies are tied to one measured line, so the functionals' agreement on their size shows little, and it's their changes between members that test them. The runs have a frozen core, and on our test molecules r²SCAN's 2p shifts of Al, Si, P and S were on average 6 to 7% larger than all-electron PySCF's, by up to 0.6 eV, and some metals' were off by as large a share or more. A small shift whose initial- and final-state parts nearly cancel can be off by a larger one. A member with unlike atoms of an element gives the sort that its note names. Unless the quantity names an element, that atom can be of another element from one member to the next, as the one that binds comes first. Outside metals each face has its own zero, its vacuum level, so a change of binding energy between faces includes that of their potentials, and spectra wouldn't show it as it stands. Members can differ in their site and coverage, and their own records have the known errors."], "members": [{"member": "Hf(NMe₂)₄", "note": "1s of N in C2H6N, bonded to 2 C, and to Hf of the surface; its own record has a doubt; its sort is unchecked against measurements", "r²SCAN": 402.07, "HSE06": 402.07, "PBEsol": 402.3}, {"member": "HfCp(NMe₂)₃", "note": "1s of N in C2H6N, bonded to 2 C, and to Hf of the surface; its sort is unchecked against measurements", "r²SCAN": 402.13, "HSE06": 402.13, "PBEsol": 402.34}], "agreement": {"margin": 0.1, "all methods": {"on_each_member's_sign": {"agree": 2, "disagree": 0}, "on_each_pair's_order": {"agree": 0, "disagree": 0, "too_close_to_tell": 1}}, "HSE06 against r²SCAN": {"on_each_member's_sign": {"agree": 2, "disagree": 0}, "on_each_pair's_order": {"agree": 0, "disagree": 0, "too_close_to_tell": 1}, "mean_difference": 0.0, "mean_absolute_difference_as_percent_of_the_mean_size": 0.0, "mean_absolute_difference_in_changes_between_members_as_percent_of_their_mean_size": null}, "PBEsol against r²SCAN": {"on_each_member's_sign": {"agree": 2, "disagree": 0}, "on_each_pair's_order": {"agree": 0, "disagree": 0, "too_close_to_tell": 1}, "mean_difference": 0.22, "mean_absolute_difference_as_percent_of_the_mean_size": 0.1, "mean_absolute_difference_in_changes_between_members_as_percent_of_their_mean_size": null}}}, {"quantity": "C 1s binding energy from the clean face's vacuum level, in eV", "methods_and_checks": ["Plane-wave PAW DFT in VASP 6.6.1, as the difference of total energies with and without a core hole, corrected on a surface for the hole's periodic images. Each functional takes the same structure, which r²SCAN+rVV10 in our DFT code relaxed, mostly from a learned potential's proposal. Each element's binding energies are tied to one measured line, so the functionals' agreement on their size shows little, and it's their changes between members that test them. The runs have a frozen core, and on our test molecules r²SCAN's 2p shifts of Al, Si, P and S were on average 6 to 7% larger than all-electron PySCF's, by up to 0.6 eV, and some metals' were off by as large a share or more. A small shift whose initial- and final-state parts nearly cancel can be off by a larger one. A member with unlike atoms of an element gives the sort that its note names. Unless the quantity names an element, that atom can be of another element from one member to the next, as the one that binds comes first. Outside metals each face has its own zero, its vacuum level, so a change of binding energy between faces includes that of their potentials, and spectra wouldn't show it as it stands. Members can differ in their site and coverage, and their own records have the known errors."], "members": [{"member": "Hf(NMe₂)₄", "note": "1s of C in C6H18HfN3, bonded to 3 H and N; its own record has a doubt; its sort is unchecked against measurements", "r²SCAN": 290.99, "HSE06": 291.0, "PBEsol": 290.97}, {"member": "HfCp(NMe₂)₃", "note": "1s of C in C9H17HfN2, bonded to 3 H and N; its sort is unchecked against measurements", "r²SCAN": 290.76, "HSE06": 290.8, "PBEsol": 290.73}], "agreement": {"margin": 0.1, "all methods": {"on_each_member's_sign": {"agree": 2, "disagree": 0}, "on_each_pair's_order": {"agree": 1, "disagree": 0}}, "HSE06 against r²SCAN": {"on_each_member's_sign": {"agree": 2, "disagree": 0}, "on_each_pair's_order": {"agree": 1, "disagree": 0}, "mean_difference": 0.025, "mean_absolute_difference_as_percent_of_the_mean_size": 0.0, "mean_absolute_difference_in_changes_between_members_as_percent_of_their_mean_size": 13.0}, "PBEsol against r²SCAN": {"on_each_member's_sign": {"agree": 2, "disagree": 0}, "on_each_pair's_order": {"agree": 1, "disagree": 0}, "mean_difference": -0.025, "mean_absolute_difference_as_percent_of_the_mean_size": 0.0, "mean_absolute_difference_in_changes_between_members_as_percent_of_their_mean_size": 4.3}}}, {"quantity": "shift from the substrate's own line, of a surface atom that the species has changed, in eV", "methods_and_checks": ["Plane-wave PAW DFT in VASP 6.6.1, as the difference of total energies with and without a core hole, corrected on a surface for the hole's periodic images. Each functional takes the same structure, which r²SCAN+rVV10 in our DFT code relaxed, mostly from a learned potential's proposal. Each element's binding energies are tied to one measured line, so the functionals' agreement on their size shows little, and it's their changes between members that test them. The runs have a frozen core, and on our test molecules r²SCAN's 2p shifts of Al, Si, P and S were on average 6 to 7% larger than all-electron PySCF's, by up to 0.6 eV, and some metals' were off by as large a share or more. A small shift whose initial- and final-state parts nearly cancel can be off by a larger one. A member with unlike atoms of an element gives the sort that its note names. Unless the quantity names an element, that atom can be of another element from one member to the next, as the one that binds comes first. Outside metals each face has its own zero, its vacuum level, so a change of binding energy between faces includes that of their potentials, and spectra wouldn't show it as it stands. Members can differ in their site and coverage, and their own records have the known errors."], "members": [{"member": "Hf(NMe₂)₄", "note": "1s of surface O bonded to 2 Hf, and to Hf of the species; its own record has a doubt; its sort is unchecked against measurements", "r²SCAN": -0.17, "HSE06": -0.17, "PBEsol": -0.15}, {"member": "HfCp(NMe₂)₃", "note": "1s of surface O bonded to 2 Hf, and to Hf of the species; its sort is unchecked against measurements", "r²SCAN": -0.28, "HSE06": -0.29, "PBEsol": -0.26}], "agreement": {"margin": 0.1, "all methods": {"on_each_member's_sign": {"agree": 2, "disagree": 0}, "on_each_pair's_order": {"agree": 1, "disagree": 0}}, "HSE06 against r²SCAN": {"on_each_member's_sign": {"agree": 2, "disagree": 0}, "on_each_pair's_order": {"agree": 1, "disagree": 0}, "mean_difference": -0.005, "mean_absolute_difference_as_percent_of_the_mean_size": 2.2, "mean_absolute_difference_in_changes_between_members_as_percent_of_their_mean_size": 9.1}, "PBEsol against r²SCAN": {"on_each_member's_sign": {"agree": 2, "disagree": 0}, "on_each_pair's_order": {"agree": 1, "disagree": 0}, "mean_difference": 0.02, "mean_absolute_difference_as_percent_of_the_mean_size": 8.9, "mean_absolute_difference_in_changes_between_members_as_percent_of_their_mean_size": 0.0}}}]}